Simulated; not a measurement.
{"formula": "Nb2Rh5Si", "space_group": "Pbam", "property": "Bader charges", "method": {"name": "r²SCAN, with Bader's analysis of the density", "program": "our DFT code", "known_error": "In our tests on over 100 crystals, our DFT code's and VASP's mean charges of an element differed by 0.01 e in the median, and by about 0.3 e at most, in perchlorates, where our DFT code's match a calculation with all the electrons."}, "notes": ["Sites are numbered by element in the order of the structure's list, and are given only where an element's atoms differ by 0.05 e or more.", "A Bader charge is not an oxidation state: in a salt it's usually smaller, and in an alloy it also counts how the atoms share the space.", "Our own script averages the atoms' charges, and gives any maximum of the density on a bond between two like atoms of a non-metal or metalloid to those atoms.", "Electrons between the atoms, as in an electride, count as an atom's unless the density has a maximum there."], "values": {"mean_charges_e": {"Nb": 1.47, "Rh": -0.71, "Si": 0.6}, "charges_of_unlike_sites_e": {"Rh1": -0.66, "Rh2": -0.77, "Rh3": -0.67}, "mean_basin_volumes_Å3": {"Nb": 12.0, "Rh": 16.0, "Si": 11.1}}, "structure": {"cell": {"a": 5.45, "b": 10.625, "c": 3.974}, "sites": [["Nb", "4g", 0.1762, 0.142, 0], ["Rh", "2b", 0, 0, 0.5], ["Rh", "4g", 0.1814, 0.3973, 0], ["Rh", "4h", 0.0695, 0.7399, 0.5], ["Si", "2d", 0, 0.5, 0.5]], "relaxed_in": "r²SCAN", "starting_structure": "a calculated one from the Alexandria database"}, "ground_state": {"method": "r²SCAN", "program": "our DFT code", "energy_above_hull_meV_per_atom": 45, "magnetic_order": "none"}, "run_times": {"this_property": ["Our DFT code, r²SCAN single point with Bader charges (16 atoms, 400 k-points): 25 s on 16 vCPUs (Intel Xeon)."]}}